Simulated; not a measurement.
{"formula": "PdPt6In", "space_group": "P4/mmm", "property": "electric field gradients and quadrupole couplings", "method": {"name": "r²SCAN", "program": "dft", "known_error": "In our tests on 74 crystals, 83 quadrupole couplings of various elements lay typically 10% from the measured ones, and within 25% four times in five, though small ones can be far off."}, "notes": ["Spin–orbit coupling is left out, which can move the gradients at and beside Pt and In. In our tests it moved some heavy elements' by next to nothing, and Bi's in Bi₂Se₃ by over half."], "caution": "Some of these results are doubtful; see the notes after them.", "values": {"sites": null}, "structure": {"cell": {"a": 3.98, "c": 7.911}, "sites": [["Pd", "1a", 0, 0, 0], ["Pt", "1c", 0.5, 0.5, 0], ["Pt", "1d", 0.5, 0.5, 0.5], ["Pt", "4i", 0, 0.5, 0.2466], ["In", "1b", 0, 0, 0.5]], "relaxed_in": "r²SCAN", "starting_structure": "a calculated one from the Alexandria database"}, "ground_state": {"method": "r²SCAN", "program": "dft", "energy_above_hull_meV_per_atom": 13, "magnetic_order": "none"}, "notes_on_the_results": {"notes": ["The gradients are for atoms at rest. Vzz is the tensor's principal value of largest size, in 10²¹ V/m², and η its asymmetry. A site's number counts its element's sites in the structure's order. None is given as a value, since a gradient at Pt didn't settle.", "The gradient at Pt1 didn't settle, since its Vzz of about −0.10 changes by 0.13 on a coarser mesh of k-points.", "At Pt2, Vzz = −11.1 along c and η = 0.", "At Pt3, Vzz = −4.70 at right angles to c and η = 0.49.", "By Löwdin's projections, Pt2's d orbitals hold 9.03 electrons, and dxy + dx²−y² − (dxz + dyz)/2 − dz² is +0.06, with z along the axis of Vzz; Pt3's d orbitals hold 9.00 electrons, and dxy + dx²−y² − (dxz + dyz)/2 − dz² is +0.07, with z along the axis of Vzz. These counts move charge from anions to cations, so they compare only between sites with like neighbours, and to about 0.03 electron. A positive imbalance makes Vzz more positive, but uneven p orbitals, which aren't counted, often outweigh it.", "Vzz at other sites: Pd −3.21, In −1.51.", "At another element's site that isn't called unsure, a coarser mesh of k-points may change the gradient by up to a quarter, or by 0.04 × 10²¹ V/m² where it is small."]}, "run_times": {"this_property": ["r²SCAN single point with electric field gradients (8 atoms, 3,150 k-points, 800 eV cutoff): 37 s on 16 vCPUs (AMD EPYC).", "r²SCAN single point with electric field gradients (8 atoms, 1,440 k-points, 800 eV cutoff): 68 s on 4 vCPUs (AMD EPYC).", "r²SCAN single point (8 atoms, 810 k-points): 24 s on 4 vCPUs (AMD EPYC).", "Together these used 16 vCPU-minutes."]}}